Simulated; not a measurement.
{"formula": "AuAs3Te4", "space_group": "I4/mmm", "property": "orbital make-up of the electronic states", "method": {"name": "r²SCAN+rVV10, with Löwdin's projections of the states", "program": "our DFT code", "known_error": "In our tests on 61 crystals, our DFT code and VASP agreed within 0.05 eV on a centre and 1 point on a share nine times in ten, but another choice of orbitals often changes a share by 10 to 60% of itself, and typically moves a centre by 0.1 eV, or by 0.3 for an early metal's d and 0.7 for a metal's p."}, "notes": ["Our DFT code projects the states on free atoms' orbitals, made orthogonal by Löwdin's method, and our own script averages over energy, so counts and shares are approximate.", "A shell's centre is the mean energy of the middle 80% of its filled states, over all its element's atoms, and its marks are the means around their 10% and 90% points. Its count includes its share of the bonds, so a formally empty shell has one too.", "Energies are from the Fermi level, and states are counted down to −12 eV, or −17 for As 4s, As 4p, Te 5s and Te 5p. A shell may have gaps between its marks, so its centre is a mean and needn't be a level. Weight in a distant band can pull a mark far out, and the centre too.", "Densities of states are of both spins, and are converged to about 5%, except beside narrow peaks and in dips. Those at the Fermi level are averaged over about 0.1 eV, so beside a steep edge they take in its tail.", "The rest of the states lies in shells that aren't named, such as most elements' outer s, or in no orbital, as between the atoms. Most metals' empty p shells aren't projected on, so their neighbours' counts and shares take in part of that weight.", "These states are calculated without spin–orbit coupling, which would split Au 5d and Te 5p."], "structure": {"cell": {"a": 5.827, "c": 11.642}, "sites": [["Au", "2a", 0, 0, 0], ["As", "2b", 0, 0, 0.5], ["As", "4d", 0, 0.5, 0.25], ["Te", "4c", 0, 0.5, 0], ["Te", "4e", 0, 0, 0.2479]], "relaxed_in": "r²SCAN+rVV10", "starting_structure": "a calculated one from the Alexandria database"}, "values": {"filled_shells": {"Au 5d": {"electrons_per_atom": 9.6, "centre_eV": -4.5, "lower_mark_eV": -5.7, "upper_mark_eV": -2.9}, "As 4s": {"electrons_per_atom": 1.9, "centre_eV": -10.87, "lower_mark_eV": -13.8, "upper_mark_eV": -4.5}, "As 4p": {"electrons_per_atom": 3.3, "centre_eV": -3.69, "lower_mark_eV": -8.9, "upper_mark_eV": -0.7}, "Te 5s": {"electrons_per_atom": 1.9, "centre_eV": -11.78, "lower_mark_eV": -13.8, "upper_mark_eV": -6.1}, "Te 5p": {"electrons_per_atom": 4.0, "centre_eV": -3.77, "lower_mark_eV": -7.7, "upper_mark_eV": -1.1}}, "states_at_the_fermi_level_per_eV_per_atom": 0.43, "mean_states_per_eV_per_atom_in_ranges_from_the_fermi_level": {"−1.5 to 0 eV": 0.45, "−0.3 to 0 eV": 0.39, "0 to 0.3 eV": 0.47, "0 to 1.5 eV": 0.44}, "shares_at_the_fermi_level_percent": {"As 4p": 40, "Te 5p": 40, "Au 5d": 5, "Te 5s": 4, "As 4s": 3, "the rest": 7}, "states_at_the_fermi_level_per_eV_per_atom_of_its_element": {"Au 5d": 0.18, "As 4s": 0.031, "As 4p": 0.47, "Te 5s": 0.038, "Te 5p": 0.35}}, "ground_state": {"method": "r²SCAN+rVV10", "program": "our DFT code", "energy_above_hull_meV_per_atom": 99, "magnetic_order": "none"}, "notes_on_the_results": {"notes": ["Within 1.5 eV of the Fermi level the density of states, per eV and atom and averaged over about 0.1 eV, is highest (0.56) at −1.45 eV. Within 1.5 eV of the Fermi level it is lowest (0.34) at −1.10 eV."]}, "run_times": {"this_property": ["Our DFT code, r²SCAN+rVV10 single point with density of states (8 atoms, 7×7×7 k-mesh, 13×13×13 k-mesh for the density of states): 21 s on 16 vCPUs (Intel Xeon)."]}}